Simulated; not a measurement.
{"formula": "Na3As", "space_group": "P6_3cm", "property": "orbital make-up of the electronic states", "method": {"name": "r²SCAN, with Löwdin's projections of the states", "program": "our DFT code", "known_error": "In our tests on 61 crystals, our DFT code and VASP agreed within 0.05 eV on a centre and 1 point on a share nine times in ten, but another choice of orbitals often changes a share by 10 to 60% of itself, and typically moves a centre by 0.1 eV, or by 0.3 for an early metal's d and 0.7 for a metal's p."}, "notes": ["Our DFT code projects the states on free atoms' orbitals, made orthogonal by Löwdin's method, and our own script averages over energy, so counts and shares are approximate.", "A shell's centre is the mean energy of the middle 80% of its filled states, over all its element's atoms, and its marks are the means around their 10% and 90% points. Its count includes its share of the bonds, so a formally empty shell has one too.", "Energies are from the valence-band top, and states are counted down to −17 eV. A shell may have gaps between its marks, so its centre is a mean and needn't be a level. Weight in a distant band can pull a mark far out, and the centre too.", "The shares of the highest filled and the lowest empty state are means over any states that are degenerate with them. Those within 0.3 eV can differ, since a flatter band nearby can outweigh that state."], "caution": "Some of these results are doubtful; see the notes after them.", "structure": {"cell": {"a": 8.738, "c": 8.962}, "sites": [["Na", "2a", 0, 0, 0], ["Na", "4b", "1/3", "2/3", 0.0531], ["Na", "6c", 0.3074, 0, 0.2036], ["Na", "6c", 0.3563, 0, 0.866], ["As", "6c", 0.3315, 0, 0.5348]], "relaxed_in": "r²SCAN", "starting_structure": "a calculated one from the Materials Project"}, "values": {"filled_shells": {"As 4s": {"electrons_per_atom": 1.8, "centre_eV": -9.01, "lower_mark_eV": -9.1, "upper_mark_eV": -8.4}, "As 4p": {"electrons_per_atom": 4.8, "centre_eV": -0.85, "lower_mark_eV": -1.8, "upper_mark_eV": -0.3}}, "shares_within_0.3_eV_of_the_valence_band_top_percent": {"As 4p": 96, "the rest": 4}, "shares_within_0.3_eV_of_the_conduction_band_bottom_percent": {"As 4s": 27, "As 4p": 14, "the rest": 59}, "shares_of_the_highest_filled_state_percent": {"As 4p": 97, "the rest": 3}, "shares_of_the_lowest_empty_state_percent": {"As 4s": 31, "the rest": 69}}, "ground_state": {"method": "r²SCAN", "program": "our DFT code", "energy_above_hull_meV_per_atom": 0, "magnetic_order": "none"}, "notes_on_the_results": {"notes": ["At the conduction-band bottom the band is so light that few k-points lie near it, so the shares within 0.3 eV of it may be off by 10 points.", "The rest of the states lies in shells that aren't named, such as most elements' outer s, or in no orbital, as between the atoms. At the conduction-band bottom it is so large that the named shells are a poor description. Most metals' empty p shells aren't projected on, so their neighbours' counts and shares take in part of that weight.", "The remaining notes are on the crystal's structure and ground state.", "At its size, the gap in r²SCAN is typically 20 to 40% too narrow, by our tests, and can be under half the real one."]}, "run_times": {"this_property": ["Our DFT code, r²SCAN single point with density of states (24 atoms, 4×4×4 k-mesh, 448-point k-mesh for the density of states): 51 s on 16 vCPUs (AMD EPYC)."]}}